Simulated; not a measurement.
{"formula": "PtTe", "space_group": "R-3m", "property": "dilute substitutional solute", "of": {"solute": "P"}, "method": {"name": "r²SCAN+rVV10 supercell, relaxed in a fixed cell and corrected for its strain", "program": "dft", "known_error": "In pure non-magnetic metals, plain r²SCAN missed 22 measured heats of solution by 0.13 eV on average and up to 0.5, 32 changes of volume by 0.6 Å³ and up to 3.8, with transition metals' the worst, and 18 bindings with a vacancy by 0.07 eV and up to 0.2, and all three heats at saturation were 0.3 to 0.7 eV too high; no compound was checked."}, "notes": ["One atom of P took the place of one of Te or Pt in a supercell of 48 atoms that repeats every 10.7 Å, and the atoms were relaxed in the fixed cell. Each of two unlike sites was calculated.", "The values leave out spin–orbit coupling."], "caution": "The crystal's structure or ground state is in some doubt; see the notes after the results.", "structure": {"cell": {"a": 3.964, "c": 20.212}, "sites": [["Pt", "6c", 0, 0, 0.1301], ["Te", "6c", 0, 0, 0.4024]], "relaxed_in": "r²SCAN+rVV10", "starting_structure": "a measured one from the Crystallography Open Database"}, "values": {"replaces": "Te", "heat_of_solution_from_its_element_eV": -0.43, "chemical_potential_of_the_replaced_atom_for_that_heat_from_its_element_eV": -0.73, "heat_of_solution_at_saturation_eV": 0.96, "change_of_volume_Å3_per_solute_atom": -4.3}, "ground_state": {"method": "r²SCAN+rVV10", "program": "dft", "energy_above_hull_meV_per_atom": 0, "magnetic_order": "none"}, "notes_on_the_results": {"notes": ["Its heat of solution on Te is −0.43 eV, counted from black P (space group Cmce; measured enthalpies usually start from red P or else from white P, which lies higher), so dissolving it gives off heat. That is for the growth of the host that favours the solute most, with a chemical potential, counted from the element at 0 K, of −0.73 eV for Te, in equilibrium with elemental Pt. The heat would be 1.29 eV on Pt, in the growth that favours each. So those differences needn't be site preferences. The P prefers the site of Te to that of Pt by 1.81 eV where the host is grown poorest in Te, and the site of Te to that of Pt by 1.64 eV where it is poorest in Pt. At saturation the heat on Te is 0.96 eV, with chemical potentials, counted from the elements at 0 K, of −1.31 eV for P and −0.65 eV for Te, in equilibrium with solid Pt₃Te₄ from the Materials Project and solid Pt₅P₂ from the Materials Project. The higher the heat at saturation, the less dissolves.", "With the P on Te, relaxing moves the nearest atoms: 3 Pt by 0.08 Å inwards. The P ends 0.75 Å off the site, and as nearest neighbours has 3 Pt at 2.26 Å. By the cell's stress and the host's bulk modulus, each atom of P would shrink the crystal by 4.3 Å³, or 19% of a mean atom's volume. This state has no moments, and no run started with one on the solute.", "On Pt the P would change the volume by −2.0 Å³, and has 3 Pt at 2.41 to 2.51 Å and 3 Te at 2.72 to 3.00 Å.", "No site between the atoms was calculated. Each cell was relaxed again after the P had been pushed 0.3 Å off its place, so that no symmetry could hold it. That gained no more than 0.02 eV. A lower form may still have been missed. Zero-point motion and the entropy of vibrations are left out.", "The remaining notes are on the crystal's structure and ground state.", "Learned potentials relaxed some other structures of this formula and put them higher, and DFT didn't calculate them, so one may still be lower."]}, "run_times": {"this_property": ["Choice of a supercell: 4 s on 16 vCPUs (AMD EPYC).", "r²SCAN+rVV10 single point (4 atoms, 1,800 k-points): 27 s on 16 vCPUs (AMD EPYC).", "r²SCAN+rVV10 single point, 6 runs: from 28 s (4 atoms, 1,800 k-points) to 3.3 min (48 atoms, 150 k-points) on 16 vCPUs (AMD EPYC), summing to 9.0 min.", "r²SCAN+rVV10 relaxation in a fixed cell, 6 runs (48 atoms, 16 k-points): from 58 s (4 steps) to 87 s (7 steps) on 16 vCPUs (AMD EPYC), summing to 7.2 min.", "Together these used 4.5 vCPU-hours.", "Its runs, timed or not, include those on the perfect crystal, but not any shared ones behind its elements' energies and its competing phases."]}}